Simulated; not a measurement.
{"formula": "CaPt2Ge2", "space_group": "P4/nmm", "property": "Bader charges", "method": {"name": "r²SCAN, with Bader's analysis of the density", "program": "our DFT code", "known_error": "In our tests on over 100 crystals, our DFT code's and VASP's mean charges of an element differed by 0.01 e in the median, and by about 0.3 e at most, in perchlorates, where our DFT code's match a calculation with all the electrons."}, "notes": ["Sites are numbered by element in the order of the structure's list, and are given only where an element's atoms differ by 0.05 e or more.", "A Bader charge is not an oxidation state: in a salt it's usually smaller, and in an alloy it also counts how the atoms share the space.", "Our own script averages the atoms' charges, and gives any maximum of the density on a bond between two like atoms of a non-metal or metalloid to those atoms.", "Electrons between the atoms, as in an electride, count as an atom's unless the density has a maximum there.", "The values leave out spin–orbit coupling."], "structure": {"origin_choice": 2, "cell": {"a": 4.302, "c": 10.15}, "sites": [["Ca", "2c", 0.25, 0.25, 0.2521], ["Pt", "2a", 0.75, 0.25, 0], ["Pt", "2c", 0.25, 0.25, 0.6274], ["Ge", "2b", 0.75, 0.25, 0.5], ["Ge", "2c", 0.25, 0.25, 0.8699]], "relaxed_in": "r²SCAN", "starting_structure": "a calculated one from the Open Quantum Materials Database"}, "values": {"mean_charges_e": {"Ca": 1.46, "Pt": -1.09, "Ge": 0.36}, "charges_of_unlike_sites_e": {"Pt1": -0.86, "Pt2": -1.31}, "mean_basin_volumes_Å3": {"Ca": 13.6, "Pt": 24.1, "Ge": 16.1}}, "ground_state": {"method": "r²SCAN", "program": "our DFT code", "energy_above_hull_meV_per_atom": 15, "magnetic_order": "none"}, "notes_on_the_results": {"notes": ["The remaining notes are on the crystal's structure and ground state.", "The crystal lies 15 meV per atom above another structure of this formula, one from OQMD in space group P2_1/c."]}, "run_times": {"this_property": ["Our DFT code, r²SCAN single point with Bader charges (10 atoms, 486 k-points): 30 s on 4 vCPUs (AMD EPYC)."]}}